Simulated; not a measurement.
{"formula": "Y2Zn2Sn", "space_group": "Cmmm", "property": "plasma frequency and Fermi velocity", "method": {"name": "r²SCAN", "program": "The DFT code and BoltzTraP2 26.3.1", "known_error": "In our tests on 28 metals, its plasma frequencies missed the measured ones by 13% in the median and were mostly too high, most of all in the magnets Fe and FeSn, at 1.7 and 2.6 times the measured."}, "notes": ["BoltzTraP2 interpolated the bands from 774 irreducible k-points. The sums over the Fermi surface are at 300 K, without spin–orbit coupling. The plasma frequency is Drude's, unscreened. All electrons are taken to have one mean free path λ, which isn't calculated. Correlations that make electrons heavier are left out."], "structure": {"cell": {"a": 4.403, "b": 13.856, "c": 3.661}, "sites": [["Y", "4i", 0, 0.126, 0], ["Zn", "4j", 0, 0.2956, 0.5], ["Sn", "2c", 0.5, 0, 0.5]], "relaxed_in": "r²SCAN", "starting_structure": "a calculated one from the Alexandria database"}, "values": {"plasma_frequency_eV": 4.18, "rms_fermi_velocity_1e5_m_per_s": 4.77, "resistivity_times_mean_free_path_1e-16_ohm_m2": 14.6, "lowest_plasma_frequency_eV": 3.23, "highest_plasma_frequency_eV": 5.29, "resistivity_times_mean_free_path_along_best_axis_1e-16_ohm_m2": 9.3, "resistivity_times_mean_free_path_along_worst_axis_1e-16_ohm_m2": 24.6}, "ground_state": {"method": "r²SCAN", "program": "dft", "energy_above_hull_meV_per_atom": 59, "magnetic_order": "none"}, "notes_on_the_results": {"notes": ["The plasma frequency is 5.29 eV along c, 3.74 along b and 3.23 along a, with a root mean square of 4.18. On their own k-mesh, these sums have 0.66 states per eV and atom at the Fermi level.", "The resistivity times λ is 9.30 × 10⁻¹⁶ Ω m² along c, 17.6 along b and 24.6 along a, with a harmonic mean of 14.6."]}, "run_times": {"this_property": ["r²SCAN single point with band energies, 4 runs (5 atoms, 384 k-points): from 10 s (bands at 132 k-points) to 17 s (bands at 320 k-points) on 4 vCPUs (AMD EPYC), summing to 54 s.", "r²SCAN single point with band energies (5 atoms, 384 k-points, bands at 774 k-points): 9 s on 16 vCPUs (AMD EPYC).", "BoltzTraP2, band interpolation and Boltzmann transport, 3 runs (5 atoms): from 6 s (4 bands, 132 irreducible k-points) to 11 s (5 bands, 774 irreducible k-points) on 4 vCPUs (AMD EPYC), summing to 24 s.", "Together these used 7.6 vCPU-minutes."]}}